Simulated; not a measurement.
{"formula": "Co2Zn11", "space_group": "I-43m", "property": "vacancy", "of": {"defect": "Zn vacancy", "site": ["Zn", "8c", 0.3964, 0.3964, 0.3964], "charge": 0}, "method": {"name": "r²SCAN supercell, relaxed in a fixed cell", "program": "dft", "known_error": "In 25 pure metals the vacancy's energy was 0.3 eV from the measured one on average and up to 1.1 eV off; no alloy or metallic compound was checked, and of magnetic compounds only two oxides, whose O vacancies were 0.3 and 0.9 eV too high."}, "notes": ["It is in a ferromagnetic supercell of 104 atoms that repeats every 12.5 Å.", "In the compound the chemical potential of Zn is at most its element's, and wherever it is lower, the vacancy costs less by as much.", "An element's sites are numbered in the order in which the structure lists them.", "The remaining notes are on the crystal's structure and ground state.", "r²SCAN can give a metal moments that are too large, or that the real one lacks, and can choose the wrong order."], "structure": {"cell": {"a": 8.837}, "sites": [["Co", "8c", 0.1727, 0.1727, 0.1727], ["Zn", "8c", 0.3964, 0.3964, 0.3964], ["Zn", "12e", 0.3552, 0, 0], ["Zn", "24g", 0.1949, 0.1949, 0.4524]], "relaxed_in": "r²SCAN", "starting_structure": "a measured one from the Crystallography Open Database"}, "values": {"formation_energy_with_its_atom_put_in_its_element_eV": 0.62, "the_same_with_no_atom_moved_eV": 0.93, "element_as": "hcp Zn (space group P6_3/mmc)", "change_of_net_moment_muB": 1.4}, "ground_state": {"method": "r²SCAN", "program": "dft", "energy_above_hull_meV_per_atom": 0, "magnetic_order": "ferromagnetic"}, "notes_on_the_results": {"notes": ["Of the sites that DFT relaxed, the cheapest is Zn1.", "Relaxing moves the nearest atoms: 9 Zn by 0.05 to 0.23 Å inwards; 3 Co by 0.01 Å inwards.", "A learned potential (PET-OMat) gave DFT its first guesses, and found no other low minimum by pushing the atoms around this vacancy. Also relaxed: Zn2, 0.45 eV higher (its largest move is Zn's 0.14 Å); Zn3, 0.58 eV higher (its largest move is Zn's 0.23 Å). That comparison is only on the relaxation's coarser k-points."]}, "run_times": {"this_property": ["The learned potential PET-OMat, relaxations of a supercell with a vacancy (103 atoms, 3 defect positions): 52 s on 16 vCPUs (AMD EPYC).", "r²SCAN relaxation in a fixed cell, 4 runs (16 k-points, spin-polarised): from 2.9 min to 10 min (both of those: 103 atoms, 5 steps) on 16 vCPUs (Intel Xeon), summing to 22 min.", "r²SCAN single point, 5 runs (spin-polarised): from 67 s (26 atoms, 500 k-points) to 13 min (103 atoms, 5×5×5 k-mesh) on 16 vCPUs (Intel Xeon), summing to 23 min.", "r²SCAN single point (26 atoms, 4×4×4 k-mesh, spin-polarised): 65 s on 4 vCPUs (Intel Xeon).", "Together these used 12 vCPU-hours.", "Its runs, timed or not, include those on the perfect crystal, but not any shared ones behind its element's energy."]}}